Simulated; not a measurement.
{"material": "amorphous B₀.₅Ti₀.₅O₁.₀₇N₀.₄₆ on SiGe₃", "family": "amorphous insulators on silicon, germanium and other cubic channels", "design": {"channel": "SiGe3", "host": "B", "guest": "Ti", "share": 0.5, "nitrogen": 0.3}, "what": "one periodic stack of amorphous B₀.₅Ti₀.₅O₁.₀₇N₀.₄₆ and SiGe₃(001), with two interfaces", "formula": "Ti29B29Ge64N31O71Si24", "method": "A stack is periodic, with two abrupt interfaces on SiGe₃(001), and has no native oxide, interlayer, hydrogen or fixed charge. The insulator has just enough extra anions to take the electrons of the faces' cut bonds. The channel is an unstrained, ordered cell of eight atoms, and not a random alloy. The insulator was melted and quenched between the faces by the learned potential PET-MAD, with every mass set to 25 u, under restraints that keep the channel whole, its back bonds free of anions, the anions apart and the film unpolarised. Then r²SCAN relaxed it for up to about eight steps at one k-point, with the channel's inner planes held, and lined up the two sides by the potentials at their atoms. The insulator's edges are medians over 6 cells of the glass alone, which PET-MAD quenched and r²SCAN relaxed. They are from PBE0 with 1/ε∞ of exact exchange, in one snapshot of PET-MAD's zero-point and 300 K vibrations. The channel's edges are HSE06's at r²SCAN's lattice, with the valence edge raised as spin–orbit coupling raises r²SCAN's. The code is our DFT code, but for the channel's lattice and spin–orbit shift and the glass's ε∞, which are VASP's.", "check_against_measurements": {"summary": "This method failed its check, against internal photoemission from one group on 12 channels and photoemission from seven groups on silicon. Between channels, a change in the insulator's conduction edge over the channel's valence edge was 0.68 eV off (root mean square), where 0.5 was allowed and predicting no change gives 0.70. A change of insulator was 0.69 eV off for electrons, against 0.64, and 0.87 for holes, against 0.92. Without silica, both were about twice as far off as predicting no change. Against internal photoemission, the conduction edges of insulators other than silica lay 0.5 eV too low on silicon, on average, and 0.5 eV too high on germanium. Barriers for holes were 0.7 eV too high on average, and Al₂O₃'s and HfO₂'s on silicon 0.9 to 2.3 eV too high. Nine of the alloy channels weren't compared, SiGe among them. The channel's gap, which the barrier for electrons subtracts, is unchecked, as are the density, the permittivity and the bonds.", "properties": {}}, "caveats": ["The potential feels no long-range field, and it sets where the ions near the interface end up, and so the interface's dipole. Melting eight pairs again in r²SCAN moved their mean barriers by up to 0.7 eV, and the standard errors leave that out.", "A stack has a gap if r²SCAN gives it over 0.3 eV at its one k-point. The others are averaged in, and the mean is unsound if they are the majority.", "By our own rule, a cell is partly crystallised if its cations' strongest Bragg peak is over half a perfect crystal's. Glassy ones have 0.15 to 0.4 of it, and some lie between.", "The hybrid's gaps of these glasses can miss those of real films by about 2 eV either way. Silica's is 9.9 eV against a measured 8.9 (Afanas'ev and Stesmans, 2000)."], "this_stack": {"electron_barrier_ev": 0.396, "hole_barrier_ev": 2.851, "r2scan_gap_at_one_k_point_ev": 0.257}, "mean_of_all_stacks": {"electron_barrier_ev": 1.138, "hole_barrier_ev": 2.112, "percent_with_a_gap": 60.0}, "partly_crystallised": false, "strongest_bragg_peak_of_the_cations": 0.148, "mean_atom_of_the_channel_faces": {"bonds_to_insulator_anions": 2.0, "bonds_to_insulator_cations": 0.125, "bonds_along_the_face": 0.0, "share_with_under_four_bonds": 0.0}, "largest_force_left_ev_angstrom": 0.049, "quench_ps": 14.4, "structure_from_learned_potential": {"lattice_angstrom": [[11.229, 0.0, 0.0], [0.0, 11.229, 0.0], [0.0, 0.0, 33.564]], "sites_fractional": [["Ge", 0.9957, 0.9899, 0.4077], ["Ge", 0.2025, 0.2172, 0.4171], ["Ge", 0.0027, 0.4984, 0.4166], ["Ge", 0.2959, 0.8043, 0.4273], ["Ge", 0.5046, 0.0005, 0.4106], ["Ge", 0.6987, 0.2224, 0.4182], ["Ge", 0.4881, 0.4875, 0.4181], ["Ge", 0.7861, 0.7866, 0.4159], ["Ge", 0.3652, 0.1246, 0.3752], ["Ge", 0.3708, 0.6353, 0.3809], ["Ge", 0.8608, 0.1288, 0.376], ["Ge", 0.8782, 0.6274, 0.3757], ["Si", 0.1227, 0.3751, 0.3745], ["Si", 0.1426, 0.8725, 0.375], ["Si", 0.6169, 0.3732, 0.3739], ["Si", 0.6346, 0.8767, 0.373], ["Si", 0.2486, 0.9997, 0.3332], ["Si", 0.2518, 0.5026, 0.3371], ["Si", 0.7493, 0.0016, 0.333], ["Si", 0.7481, 0.4994, 0.3359], ["Ge", 0.9962, 0.2513, 0.3349], ["Ge", 0.0077, 0.7512, 0.335], ["Ge", 0.4946, 0.2505, 0.3338], ["Ge", 0.5022, 0.7477, 0.336], ["Ge", 0.1264, 0.1236, 0.2927], ["Ge", 0.3736, 0.3764, 0.2927], ["Ge", 0.1264, 0.6236, 0.2927], ["Ge", 0.3736, 0.8764, 0.2927], ["Ge", 0.6264, 0.1236, 0.2927], ["Ge", 0.8736, 0.3764, 0.2927], ["Ge", 0.6264, 0.6236, 0.2927], ["Ge", 0.8736, 0.8764, 0.2927], ["Ge", 0.0014, 0.9986, 0.25], ["Ge", 0.2486, 0.2514, 0.25], ["Ge", 0.0014, 0.4986, 0.25], ["Ge", 0.2486, 0.7514, 0.25], ["Ge", 0.5014, 0.9986, 0.25], ["Ge", 0.7486, 0.2514, 0.25], ["Ge", 0.5014, 0.4986, 0.25], ["Ge", 0.7486, 0.7514, 0.25], ["Ge", 0.3736, 0.1236, 0.2082], ["Ge", 0.3736, 0.6236, 0.2082], ["Ge", 0.8736, 0.1236, 0.2082], ["Ge", 0.8736, 0.6236, 0.2082], ["Si", 0.1264, 0.3764, 0.2082], ["Si", 0.1264, 0.8764, 0.2082], ["Si", 0.6264, 0.3764, 0.2082], ["Si", 0.6264, 0.8764, 0.2082], ["Si", 0.2486, 0.9986, 0.1673], ["Si", 0.2486, 0.4986, 0.1673], ["Si", 0.7486, 0.9986, 0.1673], ["Si", 0.7486, 0.4986, 0.1673], ["Ge", 0.0014, 0.2514, 0.1673], ["Ge", 0.0014, 0.7514, 0.1673], ["Ge", 0.5014, 0.2514, 0.1673], ["Ge", 0.5014, 0.7514, 0.1673], ["Ge", 0.1264, 0.1236, 0.1255], ["Ge", 0.3736, 0.3764, 0.1255], ["Ge", 0.1264, 0.6236, 0.1255], ["Ge", 0.3736, 0.8764, 0.1255], ["Ge", 0.6264, 0.1236, 0.1255], ["Ge", 0.8736, 0.3764, 0.1255], ["Ge", 0.6264, 0.6236, 0.1255], ["Ge", 0.8736, 0.8764, 0.1255], ["Ge", 0.0008, 0.9965, 0.0829], ["Ge", 0.2425, 0.2553, 0.0861], ["Ge", 0.0015, 0.498, 0.081], ["Ge", 0.2487, 0.7488, 0.0812], ["Ge", 0.5039, 0.0007, 0.0825], ["Ge", 0.7541, 0.2454, 0.0797], ["Ge", 0.5041, 0.5, 0.0811], ["Ge", 0.7434, 0.7556, 0.081], ["Ge", 0.3601, 0.1227, 0.0479], ["Ge", 0.3767, 0.6258, 0.0379], ["Ge", 0.8874, 0.1158, 0.0363], ["Ge", 0.8708, 0.6258, 0.0416], ["Si", 0.131, 0.3707, 0.0403], ["Si", 0.1222, 0.8754, 0.0409], ["Si", 0.6259, 0.3713, 0.0395], ["Si", 0.6298, 0.8895, 0.0368], ["Si", 0.2492, 0.9985, 0.0035], ["Si", 0.2677, 0.4778, 0.0007], ["Si", 0.7761, 0.9839, 0.9923], ["Si", 0.7578, 0.4914, 0.0021], ["Ge", 0.061, 0.2053, 0.9967], ["Ge", 0.9809, 0.7656, 0.9982], ["Ge", 0.4591, 0.2679, 0.006], ["Ge", 0.4685, 0.7939, 0.9983], ["Ti", 0.5758, 0.2103, 0.7322], ["O", 0.6824, 0.5263, 0.9021], ["N", 0.3161, 0.2259, 0.6808], ["B", 0.9184, 0.1317, 0.6729], ["Ti", 0.6589, 0.8043, 0.6335], ["Ti", 0.7184, 0.9121, 0.8268], ["O", 0.9125, 0.4462, 0.7632], ["B", 0.8878, 0.3263, 0.9522], ["O", 0.1325, 0.0914, 0.5376], ["O", 0.2342, 0.2672, 0.7696], ["N", 0.2213, 0.7461, 0.4691], ["Ti", 0.768, 0.9463, 0.7232], ["O", 0.5049, 0.7765, 0.9454], ["B", 0.652, 0.315, 0.5008], ["O", 0.711, 0.8986, 0.677], ["O", 0.3134, 0.3613, 0.5407], ["O", 0.5794, 0.2568, 0.7874], ["N", 0.0152, 0.1399, 0.643], ["B", 0.0634, 0.9265, 0.8158], ["Ti", 0.3669, 0.8756, 0.9256], ["O", 0.6001, 0.1075, 0.436], ["N", 0.4113, 0.9144, 0.4466], ["O", 0.0675, 0.3359, 0.7055], ["B", 0.2184, 0.1005, 0.9311], ["B", 0.0086, 0.3043, 0.8526], ["O", 0.7473, 0.9534, 0.8806], ["O", 0.8193, 0.0371, 0.8113], ["B", 0.1979, 0.2455, 0.8085], ["N", 0.9835, 0.8255, 0.8908], ["O", 0.7173, 0.2986, 0.5349], ["Ti", 0.3781, 0.6893, 0.8036], ["Ti", 0.3133, 0.4229, 0.7649], ["O", 0.9004, 0.2078, 0.763], ["B", 0.2916, 0.8797, 0.7625], ["O", 0.5691, 0.0242, 0.8168], ["N", 0.7511, 0.3124, 0.722], ["N", 0.1445, 0.5849, 0.8961], ["O", 0.72, 0.7251, 0.9259], ["Ti", 0.8261, 0.1822, 0.5391], ["N", 0.0332, 0.576, 0.8302], ["O", 0.3932, 0.1437, 0.4917], ["O", 0.9213, 0.2197, 0.8586], ["B", 0.1479, 0.6548, 0.4626], ["B", 0.7932, 0.2056, 0.7418], ["N", 0.718, 0.315, 0.463], ["O", 0.7164, 0.7242, 0.4587], ["O", 0.2819, 0.6892, 0.6697], ["O", 0.4315, 0.1724, 0.8789], ["Ti", 0.3942, 0.8162, 0.6801], ["B", 0.7511, 0.5542, 0.6503], ["B", 0.4284, 0.2592, 0.6609], ["O", 0.8609, 0.4103, 0.9802], ["O", 0.2961, 0.952, 0.5315], ["O", 0.2008, 0.2724, 0.4698], ["Ti", 0.8109, 0.1178, 0.9073], ["B", 0.2317, 0.6654, 0.8793], ["O", 0.5755, 0.3661, 0.8488], ["N", 0.0949, 0.0937, 0.4371], ["Ti", 0.6606, 0.3611, 0.8976], ["O", 0.1442, 0.4764, 0.7658], ["O", 0.666, 0.4966, 0.7697], ["O", 0.2958, 0.7457, 0.9002], ["O", 0.424, 0.2979, 0.622], ["O", 0.6654, 0.8876, 0.5858], ["N", 0.843, 0.2326, 0.6585], ["Ti", 0.3165, 0.074, 0.7083], ["Ti", 0.9435, 0.7202, 0.8461], ["N", 0.7249, 0.6569, 0.6339], ["B", 0.784, 0.331, 0.6808], ["N", 0.1739, 0.1009, 0.9721], ["N", 0.716, 0.0586, 0.9512], ["N", 0.5228, 0.6106, 0.8172], ["O", 0.306, 0.6188, 0.7635], ["Ti", 0.5579, 0.1271, 0.9276], ["O", 0.5346, 0.3326, 0.5045], ["O", 0.2772, 0.1975, 0.8347], ["Ti", 0.5134, 0.9491, 0.7683], ["O", 0.9527, 0.0342, 0.9123], ["O", 0.8203, 0.7858, 0.8193], ["Ti", 0.6363, 0.8529, 0.9086], ["B", 0.2215, 0.0154, 0.5536], ["B", 0.6949, 0.6069, 0.932], ["O", 0.6803, 0.5697, 0.971], ["Ti", 0.9494, 0.1244, 0.8107], ["O", 0.6725, 0.8868, 0.766], ["O", 0.1751, 0.2846, 0.6149], ["N", 0.3421, 0.8948, 0.9814], ["O", 0.3906, 0.3898, 0.4443], ["B", 0.802, 0.4099, 0.456], ["O", 0.4698, 0.1466, 0.9711], ["O", 0.5758, 0.5666, 0.4538], ["O", 0.4792, 0.8359, 0.7228], ["O", 0.7507, 0.0428, 0.5473], ["O", 0.9091, 0.6352, 0.893], ["O", 0.9319, 0.1863, 0.4978], ["O", 0.5341, 0.2443, 0.6793], ["O", 0.0282, 0.4028, 0.8756], ["B", 0.5721, 0.6927, 0.8398], ["Ti", 0.3792, 0.3085, 0.4931], ["N", 0.9301, 0.2272, 0.5818], ["N", 0.347, 0.9761, 0.6599], ["O", 0.4988, 0.7811, 0.6426], ["O", 0.916, 0.0448, 0.7001], ["Ti", 0.5416, 0.4274, 0.7973], ["O", 0.2518, 0.6598, 0.8377], ["O", 0.2572, 0.994, 0.9153], ["O", 0.4589, 0.3962, 0.744], ["B", 0.1221, 0.6057, 0.9401], ["O", 0.0749, 0.8072, 0.8151], ["B", 0.3108, 0.189, 0.874], ["O", 0.1427, 0.1018, 0.7073], ["Ti", 0.3084, 0.3772, 0.5948], ["N", 0.774, 0.4542, 0.6704], ["B", 0.2867, 0.9989, 0.6272], ["O", 0.9204, 0.8506, 0.7309], ["O", 0.8326, 0.6547, 0.7277], ["O", 0.3607, 0.3783, 0.9838], ["N", 0.0774, 0.5634, 0.4567], ["O", 0.5602, 0.9667, 0.5291], ["N", 0.2263, 0.9002, 0.73], ["N", 0.0598, 0.008, 0.7823], ["N", 0.4537, 0.0823, 0.7406], ["O", 0.8709, 0.8762, 0.9807], ["N", 0.0746, 0.2762, 0.8155], ["O", 0.0341, 0.6837, 0.7485], ["B", 0.9666, 0.7227, 0.9148], ["Ti", 0.1493, 0.2388, 0.6746], ["Ti", 0.0894, 0.1621, 0.5936], ["Ti", 0.063, 0.9661, 0.7306], ["O", 0.8999, 0.3837, 0.4336], ["Ti", 0.7824, 0.4927, 0.7345], ["O", 0.9904, 0.2624, 0.9528], ["O", 0.8099, 0.2966, 0.9223], ["O", 0.7824, 0.5266, 0.4672], ["Ti", 0.0867, 0.1621, 0.4871], ["B", 0.6893, 0.6047, 0.4605], ["N", 0.2885, 0.5244, 0.6162], ["Ti", 0.037, 0.3524, 0.7609], ["B", 0.6571, 0.9641, 0.5545], ["Ti", 0.5575, 0.1825, 0.8395], ["O", 0.0367, 0.9935, 0.8501], ["O", 0.5057, 0.9727, 0.9108], ["Ti", 0.1262, 0.6307, 0.7896], ["O", 0.8947, 0.8909, 0.4343], ["O", 0.3713, 0.4308, 0.8122], ["N", 0.2174, 0.0262, 0.5963], ["Ti", 0.4248, 0.9894, 0.4998], ["N", 0.7131, 0.1067, 0.7348], ["O", 0.5655, 0.3092, 0.9335], ["N", 0.5995, 0.7943, 0.8574], ["O", 0.2318, 0.1969, 0.9054], ["B", 0.2863, 0.6078, 0.6431], ["B", 0.065, 0.519, 0.8683], ["N", 0.3695, 0.862, 0.7923], ["B", 0.9259, 0.7257, 0.7362], ["O", 0.1922, 0.5471, 0.9667], ["B", 0.9932, 0.9489, 0.8874], ["B", 0.9151, 0.2181, 0.6233], ["N", 0.6697, 0.1743, 0.8784], ["N", 0.0311, 0.6906, 0.9511]]}, "structure_after_r2scan": {"lattice_angstrom": [[11.229, 0.0, 0.0], [0.0, 11.229, 0.0], [0.0, 0.0, 33.564]], "sites_fractional": [["Ge", 0.9968, 0.9869, 0.4082], ["Ge", 0.2049, 0.2136, 0.4144], ["Ge", 0.0088, 0.4962, 0.4179], ["Ge", 0.2946, 0.8002, 0.4269], ["Ge", 0.5071, 0.9981, 0.4109], ["Ge", 0.7017, 0.2183, 0.4196], ["Ge", 0.4957, 0.4865, 0.4178], ["Ge", 0.7902, 0.7836, 0.4165], ["Ge", 0.3685, 0.1216, 0.3751], ["Ge", 0.375, 0.6335, 0.3818], ["Ge", 0.8624, 0.126, 0.3771], ["Ge", 0.8828, 0.6246, 0.3769], ["Si", 0.1238, 0.3746, 0.3743], ["Si", 0.1444, 0.8731, 0.3752], ["Si", 0.6228, 0.3705, 0.3749], ["Si", 0.6382, 0.8753, 0.3739], ["Si", 0.2486, 0.9998, 0.3327], ["Si", 0.2535, 0.5025, 0.3366], ["Si", 0.7498, 0.0015, 0.3331], ["Si", 0.7506, 0.4999, 0.3359], ["Ge", 0.9958, 0.2506, 0.3349], ["Ge", 0.0084, 0.7511, 0.335], ["Ge", 0.4962, 0.2513, 0.3341], ["Ge", 0.5039, 0.7481, 0.3359], ["Ge", 0.1264, 0.1236, 0.2927], ["Ge", 0.3736, 0.3764, 0.2927], ["Ge", 0.1264, 0.6236, 0.2927], ["Ge", 0.3736, 0.8764, 0.2927], ["Ge", 0.6264, 0.1236, 0.2927], ["Ge", 0.8736, 0.3764, 0.2927], ["Ge", 0.6264, 0.6236, 0.2927], ["Ge", 0.8736, 0.8764, 0.2927], ["Ge", 0.0014, 0.9986, 0.25], ["Ge", 0.2486, 0.2514, 0.25], ["Ge", 0.0014, 0.4986, 0.25], ["Ge", 0.2486, 0.7514, 0.25], ["Ge", 0.5014, 0.9986, 0.25], ["Ge", 0.7486, 0.2514, 0.25], ["Ge", 0.5014, 0.4986, 0.25], ["Ge", 0.7486, 0.7514, 0.25], ["Ge", 0.3736, 0.1236, 0.2082], ["Ge", 0.3736, 0.6236, 0.2082], ["Ge", 0.8736, 0.1236, 0.2082], ["Ge", 0.8736, 0.6236, 0.2082], ["Si", 0.1264, 0.3764, 0.2082], ["Si", 0.1264, 0.8764, 0.2082], ["Si", 0.6264, 0.3764, 0.2082], ["Si", 0.6264, 0.8764, 0.2082], ["Si", 0.2486, 0.9986, 0.1673], ["Si", 0.2486, 0.4986, 0.1673], ["Si", 0.7486, 0.9986, 0.1673], ["Si", 0.7486, 0.4986, 0.1673], ["Ge", 0.0014, 0.2514, 0.1673], ["Ge", 0.0014, 0.7514, 0.1673], ["Ge", 0.5014, 0.2514, 0.1673], ["Ge", 0.5014, 0.7514, 0.1673], ["Ge", 0.1264, 0.1236, 0.1255], ["Ge", 0.3736, 0.3764, 0.1255], ["Ge", 0.1264, 0.6236, 0.1255], ["Ge", 0.3736, 0.8764, 0.1255], ["Ge", 0.6264, 0.1236, 0.1255], ["Ge", 0.8736, 0.3764, 0.1255], ["Ge", 0.6264, 0.6236, 0.1255], ["Ge", 0.8736, 0.8764, 0.1255], ["Ge", 0.9976, 0.9989, 0.0828], ["Ge", 0.2445, 0.2542, 0.0867], ["Ge", 0.0016, 0.497, 0.082], ["Ge", 0.2481, 0.7494, 0.0816], ["Ge", 0.5043, 0.0005, 0.0835], ["Ge", 0.7538, 0.2462, 0.0796], ["Ge", 0.5026, 0.5013, 0.0813], ["Ge", 0.7454, 0.7527, 0.0817], ["Ge", 0.3623, 0.1223, 0.0482], ["Ge", 0.3754, 0.6268, 0.0376], ["Ge", 0.8841, 0.1176, 0.0344], ["Ge", 0.8715, 0.622, 0.0414], ["Si", 0.132, 0.3713, 0.0418], ["Si", 0.1205, 0.877, 0.0418], ["Si", 0.6252, 0.3728, 0.0393], ["Si", 0.6295, 0.8868, 0.0386], ["Si", 0.2478, 0.0003, 0.0049], ["Si", 0.2664, 0.4775, 0.0019], ["Si", 0.7721, 0.9757, 0.9933], ["Si", 0.7569, 0.4905, 0.0013], ["Ge", 0.0619, 0.2114, 0.9973], ["Ge", 0.9824, 0.7642, 0.9999], ["Ge", 0.4596, 0.268, 0.0064], ["Ge", 0.469, 0.7967, 0.0003], ["Ti", 0.5839, 0.208, 0.7299], ["O", 0.7021, 0.5135, 0.9038], ["N", 0.3263, 0.211, 0.6764], ["B", 0.9244, 0.138, 0.672], ["Ti", 0.6891, 0.8108, 0.6279], ["Ti", 0.7224, 0.9131, 0.8245], ["O", 0.9232, 0.4521, 0.7592], ["B", 0.8899, 0.3218, 0.9521], ["O", 0.1415, 0.0897, 0.5367], ["O", 0.2412, 0.2777, 0.7696], ["N", 0.2163, 0.7484, 0.4692], ["Ti", 0.777, 0.9511, 0.7205], ["O", 0.5104, 0.7892, 0.9476], ["B", 0.6577, 0.3173, 0.5025], ["O", 0.7243, 0.9046, 0.6736], ["O", 0.3161, 0.3526, 0.5381], ["O", 0.573, 0.2592, 0.7838], ["N", 0.0211, 0.144, 0.6421], ["B", 0.0685, 0.941, 0.8155], ["Ti", 0.3659, 0.8792, 0.9275], ["O", 0.6, 0.1057, 0.437], ["N", 0.4135, 0.91, 0.4469], ["O", 0.0888, 0.3376, 0.704], ["B", 0.2187, 0.1042, 0.9324], ["B", 0.0083, 0.3167, 0.8497], ["O", 0.7541, 0.9493, 0.8794], ["O", 0.8167, 0.0483, 0.8122], ["B", 0.201, 0.2535, 0.8078], ["N", 0.0017, 0.8395, 0.8927], ["O", 0.7234, 0.3207, 0.5374], ["Ti", 0.3852, 0.6928, 0.806], ["Ti", 0.3179, 0.435, 0.7667], ["O", 0.9078, 0.2158, 0.7612], ["B", 0.2982, 0.8809, 0.7622], ["O", 0.5702, 0.0286, 0.8134], ["N", 0.7564, 0.3178, 0.7201], ["N", 0.1467, 0.5902, 0.897], ["O", 0.711, 0.7211, 0.9216], ["Ti", 0.8297, 0.1997, 0.5348], ["N", 0.0401, 0.5886, 0.8308], ["O", 0.3907, 0.1351, 0.4901], ["O", 0.9146, 0.2395, 0.8542], ["B", 0.1483, 0.6524, 0.4634], ["B", 0.8016, 0.2124, 0.7394], ["N", 0.7302, 0.3053, 0.4664], ["O", 0.719, 0.7182, 0.4587], ["O", 0.316, 0.6721, 0.6682], ["O", 0.4316, 0.1752, 0.8778], ["Ti", 0.4227, 0.804, 0.6737], ["B", 0.7756, 0.5627, 0.6478], ["B", 0.4369, 0.2542, 0.6576], ["O", 0.8568, 0.4099, 0.9783], ["O", 0.3016, 0.9441, 0.5324], ["O", 0.2078, 0.2727, 0.4671], ["Ti", 0.8003, 0.0988, 0.9082], ["B", 0.2355, 0.6698, 0.8815], ["O", 0.587, 0.3606, 0.8467], ["N", 0.0994, 0.0908, 0.4368], ["Ti", 0.6701, 0.3511, 0.8966], ["O", 0.1482, 0.4842, 0.7673], ["O", 0.6814, 0.4965, 0.7719], ["O", 0.2995, 0.7455, 0.9045], ["O", 0.4326, 0.2944, 0.6191], ["O", 0.6914, 0.8982, 0.5813], ["N", 0.8496, 0.2385, 0.6573], ["Ti", 0.3246, 0.06, 0.7039], ["Ti", 0.9551, 0.7343, 0.847], ["N", 0.7646, 0.667, 0.6301], ["B", 0.7895, 0.3374, 0.679], ["N", 0.1768, 0.1065, 0.9737], ["N", 0.7061, 0.0363, 0.9502], ["N", 0.5309, 0.6123, 0.8176], ["O", 0.3067, 0.6267, 0.7658], ["Ti", 0.5448, 0.1277, 0.9244], ["O", 0.539, 0.3185, 0.5047], ["O", 0.2769, 0.2028, 0.8347], ["Ti", 0.5203, 0.9481, 0.7652], ["O", 0.9545, 0.0445, 0.9124], ["O", 0.8311, 0.7947, 0.8185], ["Ti", 0.637, 0.8576, 0.9091], ["B", 0.2234, 0.0077, 0.553], ["B", 0.6998, 0.6025, 0.9309], ["O", 0.6843, 0.5768, 0.971], ["Ti", 0.9463, 0.1351, 0.8101], ["O", 0.6813, 0.8908, 0.7637], ["O", 0.1842, 0.2769, 0.6115], ["N", 0.3441, 0.8984, 0.9838], ["O", 0.3999, 0.3854, 0.4436], ["B", 0.8105, 0.4035, 0.4569], ["O", 0.4662, 0.1513, 0.9692], ["O", 0.5798, 0.5588, 0.4561], ["O", 0.4891, 0.8355, 0.7191], ["O", 0.7505, 0.0611, 0.5408], ["O", 0.9125, 0.6557, 0.8936], ["O", 0.948, 0.1983, 0.4977], ["O", 0.54, 0.2505, 0.6785], ["O", 0.0301, 0.4123, 0.8738], ["B", 0.5823, 0.6993, 0.8382], ["Ti", 0.3851, 0.3004, 0.4904], ["N", 0.9331, 0.2235, 0.5804], ["N", 0.3491, 0.9557, 0.6568], ["O", 0.5322, 0.776, 0.6373], ["O", 0.9242, 0.0519, 0.6997], ["Ti", 0.5488, 0.4341, 0.7959], ["O", 0.2591, 0.6703, 0.8402], ["O", 0.2549, 0.9959, 0.9177], ["O", 0.4638, 0.4234, 0.7451], ["B", 0.1234, 0.6072, 0.9411], ["O", 0.084, 0.8221, 0.816], ["B", 0.3098, 0.1919, 0.8738], ["O", 0.1524, 0.1011, 0.7054], ["Ti", 0.3158, 0.37, 0.5912], ["N", 0.7834, 0.4628, 0.6699], ["B", 0.2826, 0.9799, 0.6253], ["O", 0.9255, 0.8568, 0.7299], ["O", 0.8369, 0.6611, 0.7264], ["O", 0.3609, 0.3787, 0.9853], ["N", 0.0833, 0.5553, 0.4595], ["O", 0.5666, 0.9633, 0.527], ["N", 0.228, 0.9061, 0.7316], ["N", 0.0602, 0.0199, 0.7817], ["N", 0.4633, 0.078, 0.7359], ["O", 0.868, 0.8697, 0.9821], ["N", 0.0787, 0.2852, 0.8142], ["O", 0.0367, 0.6919, 0.7493], ["B", 0.9772, 0.7374, 0.9159], ["Ti", 0.1599, 0.2342, 0.6721], ["Ti", 0.0912, 0.1573, 0.5913], ["Ti", 0.068, 0.9722, 0.7307], ["O", 0.9074, 0.3784, 0.4343], ["Ti", 0.7901, 0.4978, 0.7334], ["O", 0.0011, 0.2751, 0.9531], ["O", 0.8095, 0.2752, 0.9256], ["O", 0.7876, 0.5205, 0.4668], ["Ti", 0.0988, 0.163, 0.4855], ["B", 0.694, 0.5983, 0.4605], ["N", 0.2903, 0.5188, 0.6114], ["Ti", 0.0476, 0.3563, 0.7584], ["B", 0.668, 0.9722, 0.5495], ["Ti", 0.5585, 0.1849, 0.837], ["O", 0.0393, 0.0088, 0.8496], ["O", 0.5003, 0.9718, 0.9076], ["Ti", 0.1321, 0.6393, 0.7891], ["O", 0.8984, 0.8878, 0.4357], ["O", 0.3767, 0.437, 0.814], ["N", 0.2096, 0.0111, 0.5959], ["Ti", 0.4264, 0.9815, 0.4988], ["N", 0.7244, 0.111, 0.7332], ["O", 0.5664, 0.3099, 0.931], ["N", 0.6007, 0.8054, 0.8542], ["O", 0.234, 0.1983, 0.906], ["B", 0.3042, 0.595, 0.6401], ["B", 0.0705, 0.5271, 0.868], ["N", 0.3812, 0.8613, 0.7904], ["B", 0.9294, 0.7318, 0.7355], ["O", 0.1899, 0.5436, 0.9675], ["B", 0.0022, 0.962, 0.8875], ["B", 0.9193, 0.2216, 0.6215], ["N", 0.6652, 0.1671, 0.8782], ["N", 0.0367, 0.6959, 0.9522]]}, "definitions": "The barrier for holes is the channel's valence edge less the insulator's, and that for electrons is the insulator's conduction edge less the channel's. By our own rule, the glass's valence edge passes over one filled level for every 20 anions, which in oxides usually puts it 0.2 to 0.7 eV under the highest, and with nitrogen can put it further. Its conduction edge passes over up to as many empty levels that are spread over fewer than ten atoms.", "run_times": ["r²SCAN and HSE06 on the channel's crystal in our DFT code (8 atoms): 227 s on 16 vCPUs (AMD EPYC).", "melt, quench and vibrations of the glass with PET-MAD, 6 runs (121 atoms): 1,497 to 3,290 s each on 4 vCPUs (AMD EPYC, Intel Xeon).", "r²SCAN relaxation of the glass in our DFT code, 6 runs (121 atoms): 333 to 640 s each on 16 vCPUs (AMD EPYC, Intel Xeon).", "levels of the glass in our DFT code, once with HSE06 and twice with dielectric-dependent PBE0, 6 runs (121 atoms): 340 to 1,457 s each on 16 vCPUs (AMD EPYC, Intel Xeon).", "melt and quench of the insulator on the channel with PET-MAD, 10 runs (248 atoms): 728 to 1,962 s each on 16 vCPUs (AMD EPYC, Intel Xeon).", "r²SCAN relaxation of the stack in our DFT code, 10 runs (248 atoms): 238 to 634 s each on 16 vCPUs (AMD EPYC, Intel Xeon)."]}